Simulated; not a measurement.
{"formula": "NaCuTe", "space_group": "P4/nmm", "property": "vacancy", "of": {"defect": "Cu vacancy", "charge": 0}, "method": {"name": "r²SCAN supercell, relaxed in a fixed cell", "program": "dft", "known_error": "In 25 pure metals the vacancy's energy was 0.3 eV from the measured one on average and up to 1.1 eV off, and five vacancies other than O's in compounds with a gap were 0.2 to 1.1 eV too low; no alloy or metallic compound was checked, and of magnetic compounds only two oxides, whose O vacancies were 0.3 and 0.9 eV too high."}, "notes": ["It is in a supercell of 60 atoms that repeats every 12.1 Å.", "This functional tends to spread holes that may really be localised, with a distortion and a deep level, and no starting structure was made to localise a single one.", "Only the neutral defect was calculated, though in a crystal with a gap a charged one may cost less.", "The values leave out spin–orbit coupling.", "The remaining notes are on the crystal's structure and ground state.", "A real form can lie above another if it is made at high pressure or temperature. DFT can also misrank two forms, as r²SCAN puts rutile above anatase, and hcp Co above bcc.", "r²SCAN puts Cu's and Ag's filled d levels too high, so such a compound's gap is typically 0.6 to 1.1 eV too narrow, and can close.", "With spin–orbit coupling a gap in r²SCAN is usually too narrow, so it needn't be nearer the real one than the gap without."], "caution": "Some of these results are doubtful; see the notes after them.", "structure": {"origin_choice": 2, "cell": {"a": 4.361, "c": 7.106}, "sites": [["Na", "2c", 0.25, 0.25, 0.3261], ["Cu", "2a", 0.75, 0.25, 0], ["Te", "2c", 0.25, 0.25, 0.7781]], "relaxed_in": "r²SCAN", "starting_structure": "a measured one from the Crystallography Open Database"}, "values": {"formation_energy_with_its_atom_put_in_its_element_eV": -0.45, "the_same_with_no_atom_moved_eV": -0.26, "element_as": "fcc Cu (space group Fm-3m)", "change_of_net_moment_muB": null}, "ground_state": {"method": "r²SCAN", "program": "dft", "energy_above_hull_meV_per_atom": 34, "magnetic_order": "none"}, "notes_on_the_results": {"notes": ["Since its energy is below zero, the perfect crystal would give up some Cu to the element.", "Relaxing moves the nearest atoms: 4 Te by 0.05 Å outwards; 4 Cu by 0.12 Å outwards; 4 Na by 0.28 Å inwards.", "It has no moment in this cell, where both spins share an odd number of electrons equally, though a lone vacancy would have at least one unpaired. The crystal's gap in r²SCAN is 1.23 eV, and the vacancy leaves 1.0 holes in the valence band or near it. Electrons or holes crowd the band of so small a cell, and an estimate of that, 0.13 eV, has been taken off the energy. Even so, the vacancy's energy can lie 0.5 eV from a lone one's.", "One Cu lies 6.9 Å away, about as far as the supercell reaches, yet its bond to one Cu, which is 4.4 Å from the defect, goes from 3.01 to 2.89 Å. So the distortion may be that of the defect and its copies together, and a lone one's may differ. A learned potential (PET-OMat) gave DFT its first guess. It finds the crystal itself ready to distort, which may be its own error, so it didn't look for other minima, and one may be lower.", "The remaining notes are on the crystal's structure and ground state.", "Another structure of this formula, one built by analogy with a form of KCuTe, in space group P6_3/mmc, lies 16 meV per atom below the crystal."]}, "run_times": {"this_property": ["The learned potential PET-OMat, relaxations of a supercell with a vacancy (59 atoms, 1 defect position): 43 s on 16 vCPUs (Intel Xeon).", "r²SCAN relaxation in a fixed cell, 2 runs (4 k-points): 21 s (59 atoms, 5 steps) and 29 s (60 atoms, 6 steps) on 16 vCPUs (AMD EPYC).", "r²SCAN single point, 4 runs: from 22 s (60 atoms, 16 k-points) to 50 s (59 atoms, 4 k-points, spin-polarised) on 16 vCPUs, summing to 2.2 min.", "r²SCAN single point, 3 runs: from 6 s (6 atoms, 40 k-points) to 44 s (59 atoms, 4 k-points) on 4 vCPUs, summing to 60 s.", "Together these used 63 vCPU-minutes.", "Its runs, timed or not, include those on the perfect crystal, but not any shared ones behind its element's energy."]}}